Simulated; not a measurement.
{"formula": "Ni7Si8", "space_group": "P2/m", "property": "electric field gradients and quadrupole couplings", "method": {"name": "r²SCAN", "program": "our DFT code", "known_error": "In our tests on 74 crystals, 83 quadrupole couplings of various elements lay typically 10% from the measured ones, and within 25% four times in five, though small ones can be far off."}, "notes": ["The gradients are for atoms at rest. Vzz is the tensor's principal value of largest size. A coupling is the size of eQVzz/h, for the isotope's tabulated quadrupole moment Q (Stone, IAEA, INDC(NDS)-0833, 2021). A site's number counts its element's sites in the structure's order."], "caution": "Some of these results are doubtful; see the notes after them.", "structure": {"cell": {"a": 4.695, "b": 3.648, "c": 10.921, "beta": 101.71}, "sites": [["Ni", "1a", 0, 0, 0], ["Ni", "1d", 0.5, 0, 0], ["Ni", "1f", 0, 0.5, 0.5], ["Ni", "2m", 0.3917, 0, 0.2176], ["Ni", "2n", 0.1303, 0.5, 0.2946], ["Si", "2m", 0.1374, 0, 0.8082], ["Si", "2m", 0.2593, 0, 0.4375], ["Si", "2n", 0.2716, 0.5, 0.0788], ["Si", "2n", 0.3486, 0.5, 0.6783]], "relaxed_in": "r²SCAN", "starting_structure": "a guess, made by putting other elements into another crystal's structure, and relaxing or resizing it with learned potentials"}, "values": {"sites": {"Ni1": {"Vzz_1e21_V_per_m2": -3.99, "asymmetry": 0.48, "Vzz_axis": "towards a neighbouring Ni", "isotope": "61Ni", "quadrupole_coupling_size_MHz": 15.6, "highest_NQR_line_MHz": 8.11}, "Ni2": {"Vzz_1e21_V_per_m2": 4.05, "asymmetry": 0.68, "Vzz_axis": "along b", "isotope": "61Ni", "quadrupole_coupling_size_MHz": 15.9, "highest_NQR_line_MHz": 8.51}, "Ni3": {"Vzz_1e21_V_per_m2": -3.93, "asymmetry": 0.57, "Vzz_axis": "along c", "isotope": "61Ni", "quadrupole_coupling_size_MHz": 15.4, "highest_NQR_line_MHz": 8.1}, "Ni4": {"Vzz_1e21_V_per_m2": 2.18, "asymmetry": 0.14, "Vzz_axis": "at 33° to its shortest bond (to Si)", "isotope": "61Ni", "quadrupole_coupling_size_MHz": 8.54, "highest_NQR_line_MHz": 4.28}, "Ni5": {"Vzz_1e21_V_per_m2": -2.72, "asymmetry": 0.9, "Vzz_axis": "along c (along its bonds to Ni and Si)", "isotope": "61Ni", "quadrupole_coupling_size_MHz": 10.7, "highest_NQR_line_MHz": 6.0}, "Si1": {"Vzz_1e21_V_per_m2": -1.75, "asymmetry": 0.94}, "Si2": {"Vzz_1e21_V_per_m2": 3.3, "asymmetry": 0.21}, "Si3": {"Vzz_1e21_V_per_m2": -5.15, "asymmetry": 0.26}, "Si4": {"Vzz_1e21_V_per_m2": -3.72, "asymmetry": 0.07}}}, "ground_state": {"method": "r²SCAN", "program": "our DFT code", "energy_above_hull_meV_per_atom": 50, "magnetic_order": "none"}, "notes_on_the_results": {"notes": ["By Löwdin's projections, Ni1's d orbitals hold 8.90 electrons, and dxy + dx²−y² − (dxz + dyz)/2 − dz² is +0.01, with z along the axis of Vzz; Ni2's d orbitals hold 8.89 electrons, and dxy + dx²−y² − (dxz + dyz)/2 − dz² is +0.01, with z along the axis of Vzz; Ni3's d orbitals hold 8.87 electrons, and dxy + dx²−y² − (dxz + dyz)/2 − dz² is −0.02, with z along the axis of Vzz. These counts move charge from anions to cations, so they compare only between sites with like neighbours, and to about 0.03 electron. A positive imbalance makes Vzz more positive, but uneven p orbitals, which aren't counted, often outweigh it.", "The gradient at Ni1, Ni2, Ni3, Ni4 and Ni5 is less sure than the known error says. In our repeats of gradients over 0.3 × 10²¹ V/m² that passed our other checks, our DFT code's and VASP's sizes differed by over a quarter at 17 of 48 sites of Ni and 12 of 44 of Ir, against 4% of all others.", "At Si1, Si2, Si3 and Si4, a coarser mesh of k-points may change the gradient by up to a quarter, or by 0.04 × 10²¹ V/m² where it is small.", "Where the asymmetry is near 1, Vzz's sign and axis say little."]}, "run_times": {"this_property": ["Our DFT code, r²SCAN single point with electric field gradients, 2 runs (15 atoms): 20 s (480 k-points) and 41 s (1,080 k-points) on 16 vCPUs (AMD EPYC).", "Our DFT code, r²SCAN single point (15 atoms, 480 k-points): 22 s on 16 vCPUs (AMD EPYC).", "Together these used 22 vCPU-minutes."]}}